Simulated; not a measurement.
{"formula": "MnRhIr2", "space_group": "P4/mmm", "property": "Mössbauer parameters", "of": {"nucleus": "193Ir"}, "method": {"name": "r²SCAN", "program": "dft", "known_error": "These runs use the DFT code's usual PAW data, as the ground state did."}, "notes": ["The hyperfine field rests on the calculated magnetic order, leaves out its orbital and dipolar parts, which can be as large, and isn't given as a value. It has hardly been tested at this nucleus, and may be several times off.", "Spin–orbit coupling is left out, which can move the gradients at and beside Ir. In our tests it moved some heavy elements' by next to nothing, and Bi's in Bi₂Se₃ by over half.", "The gradients are those of the magnetic state, whose order, uneven filling of the orbitals or slight distortion can give a site a gradient or an asymmetry that the structure's symmetry forbids.", "A range runs over a site's atoms, which the magnetic state makes differ.", "The remaining notes are on the crystal's structure and ground state.", "r²SCAN can give a metal moments that are too large, or that the real one lacks, and can choose the wrong order."], "caution": "The crystal's structure or ground state is in some doubt; see the notes after the results.", "values": {"sites": {"Ir": {"isomer_shift_mm_per_s": 0.64, "quadrupole_splitting_mm_per_s": {"from": -0.66, "to": -0.21}, "Vzz_1e21_V_per_m2": {"from": -4.1, "to": -1.21}, "asymmetry": {"from": 0.53, "to": 0.79}, "Vzz_axis": "at right angles to c", "contact_hyperfine_field_T": null}}}, "structure": {"cell": {"a": 3.812, "c": 3.81}, "sites": [["Mn", "1a", 0, 0, 0], ["Rh", "1c", 0.5, 0.5, 0], ["Ir", "2e", 0, 0.5, 0.5]], "relaxed_in": "r²SCAN", "starting_structure": "a calculated one from the Open Quantum Materials Database"}, "ground_state": {"method": "r²SCAN", "program": "dft", "energy_above_hull_meV_per_atom": 21, "magnetic_order": "antiferromagnetic"}, "notes_on_the_results": {"notes": ["The parameters are for atoms at rest. Velocities are for the γ ray of 73 keV. The splitting has the sign of eQVzz, for the ground level's tabulated quadrupole moment Q of +751 mb (Stone, IAEA, INDC(NDS)-0833, 2021).", "At Ir the calculation gives a contact hyperfine field of size 0.0 to 49.7 T.", "By Löwdin's projections in the DFT code, Ir's d orbitals hold 7.96 electrons, and dxy + dx²−y² − (dxz + dyz)/2 − dz² is +0.10, with z along the axis of Vzz. These counts move charge from anions to cations, so they compare only between sites with like neighbours, and to about 0.03 electron. A positive imbalance makes Vzz more positive, but uneven p orbitals, which aren't counted, often outweigh it.", "The isomer shift is against Ir metal, from the density at the nucleus by a straight line that is fitted to the measured shifts of 7 sites. So few sites make the known error itself unsure, and five of them are complex ions, which we calculated in salts of our own choice.", "The remaining notes are on the crystal's structure and ground state.", "In its magnetic order, a distortion strains the crystal by up to 0.3%, which is averaged out in the structure that is given."]}, "run_times": {"this_property": ["r²SCAN single point with electric field gradients (8 atoms, 3,564 k-points, spin-polarised): 2.2 min on 16 vCPUs (Intel Xeon).", "r²SCAN single point with electric field gradients on a coarser k-mesh as a check (8 atoms, 1,690 k-points, spin-polarised): 83 s on 16 vCPUs (Intel Xeon).", "r²SCAN single point (8 atoms, 1,960 k-points, spin-polarised): 45 s on 16 vCPUs (AMD EPYC).", "Together these used 70 vCPU-minutes."]}}